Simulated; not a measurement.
{"formula": "GeSe", "space_group": "P6_3mc", "property": "Seebeck coefficient against doping and temperature", "of": {"carriers": "holes"}, "method": {"name": "Boltzmann equation at a constant relaxation time, on HSE06's bands with spin–orbit coupling, as our own script fitted them to its levels and r²SCAN's", "program": "The DFT code and BoltzTraP2 26.3.1", "known_error": "In our tests on five undoped semimetals at 300 K, it had the wrong sign in two, and missed the measured coefficients by 8 to 79 μV/K, while it gave another, Fe₂VAl, a false gap of about 1 eV. In later tests with the DFT code on ScAs and WSi₂, whose bands overlap by over 1 eV, it had the right signs, and missed their small coefficients by up to 7 μV/K. In our tests on 16 doped crystals with gaps under 1 eV in r²SCAN, it missed 66 measured coefficients by 20 μV/K in the median, and nine in ten by under 70. Our checks add no k-points between the lines that a note describes, so a value can occasionally be off by several times what they show, above all where many bands cross near an edge, as in a supercell."}, "notes": ["Each mass is that of one parabolic band with as many holes and the same conductivity or Seebeck coefficient. Those are of the holes alone, and count the undoped crystal's own among them.", "The values without an axis are for grains of all orientations side by side.", "While one sign of carrier conducts, the coefficient depends on how the relaxation time changes with energy, and not on its length. The second set of values has scattering in proportion to the density of states, which in doped crystals missed measurements by more, nearly always falling short, and sometimes had the wrong sign.", "The highest power factor is sought among the dopings of 10¹⁷ to 10²¹ per cm³ that give the coefficient the carriers' own sign, and leave the Fermi level within 0.5 eV of the gap.", "Doping only moves the Fermi level in the static crystal's bands, which is crude at 10²¹ per cm³. Phonon drag and polarons are left out, and whether the crystal can be so doped or so heated isn't calculated."], "caution": "Some of these results are doubtful; see the notes after them.", "structure": {"cell": {"a": 3.753, "c": 15.551}, "sites": [["Ge", "2a", 0, 0, 0], ["Ge", "2b", "1/3", "2/3", 0.1247], ["Se", "2b", "1/3", "2/3", 0.414], ["Se", "2b", "1/3", "2/3", 0.7108]], "relaxed_in": "r²SCAN+rVV10", "starting_structure": "a calculated one from the Open Quantum Materials Database"}, "values": {"net_doping_per_cm3": [1e+18, 1e+19, 1e+20, 1e+21], "seebeck_coefficient_microvolt_per_K": {"300 K": [206, 245, 74, null], "600 K": [-97, 52, 128, null], "900 K": [-92, -51, 132, null]}, "seebeck_coefficient_with_scattering_by_density_of_states_microvolt_per_K": {"300 K": [320, 233, 58, null], "600 K": [103, 175, 104, null], "900 K": [93, 112, 123, null]}, "seebeck_coefficient_by_axis_microvolt_per_K": {"a": {"300 K": [128, 264, 83, null], "600 K": [-150, 9, 138, null], "900 K": [-131, -89, 135, null]}, "c": {"300 K": [308, 224, 57, null], "600 K": [44, 141, 107, null], "900 K": [33, 62, 125, null]}}, "conductivity_over_relaxation_time_1e18_per_ohm_m_s": {"300 K": [0.084, 0.57, 6.4, null], "600 K": [1.2, 1.3, 6.4, null], "900 K": [3.9, 3.8, 7.0, null]}, "conductivity_over_relaxation_time_by_axis_1e18_per_ohm_m_s": {"a": {"300 K": [0.072, 0.45, 6.2, null], "600 K": [1.3, 1.3, 6.4, null], "900 K": [4.5, 4.3, 7.3, null]}, "c": {"300 K": [0.11, 0.81, 6.8, null], "600 K": [1.0, 1.2, 6.4, null], "900 K": [2.8, 2.9, 6.3, null]}}, "undoped_seebeck_coefficient_microvolt_per_K": {"300 K": -172, "600 K": -114, "900 K": -97}, "undoped_seebeck_coefficient_with_scattering_by_density_of_states_microvolt_per_K": {"300 K": 84, "600 K": 91, "900 K": 90}, "undoped_seebeck_coefficient_by_axis_microvolt_per_K": {"a": {"300 K": -277, "600 K": -167, "900 K": -135}, "c": {"300 K": 63, "600 K": 29, "900 K": 30}}, "undoped_conductivity_over_relaxation_time_1e18_per_ohm_m_s": {"300 K": 0.071, "600 K": 1.2, "900 K": 3.9}, "undoped_conductivity_over_relaxation_time_by_axis_1e18_per_ohm_m_s": {"a": {"300 K": 0.073, "600 K": 1.4, "900 K": 4.5}, "c": {"300 K": 0.065, "600 K": 0.98, "900 K": 2.8}}, "undoped_carriers_of_each_sign_per_cm3": {"300 K": 4.7e+17, "600 K": 8.3e+18, "900 K": 2.7e+19}, "fermi_level_below_the_valence_band_top_eV": {"300 K": [-0.07, -0.01, 0.12, null], "600 K": [-0.07, -0.05, 0.11, null], "900 K": [-0.06, -0.04, 0.09, null]}, "conductivity_mass_in_electron_masses": {"300 K": [0.5, 0.49, 0.44, null], "600 K": [0.46, 0.46, 0.44, null], "900 K": [0.45, 0.45, 0.44, null]}, "seebeck_mass_in_electron_masses": {"300 K": [0.69, 0.67, 0.55, null], "600 K": [0.59, 0.59, 0.54, null], "900 K": [0.55, 0.55, 0.53, null]}, "highest_power_factor_over_relaxation_time_1e10_W_per_m_K2_s": {"300 K": 4.4, "600 K": 10, "900 K": 17}, "doping_at_that_power_factor_per_cm3": {"300 K": 4e+19, "600 K": 1e+20, "900 K": 3e+20}, "seebeck_coefficient_at_that_power_factor_microvolt_per_K": {"300 K": 145, "600 K": 123, "900 K": 104}, "gap_of_these_bands_eV": 0.21}, "ground_state": {"method": "r²SCAN+rVV10", "program": "dft", "energy_above_hull_meV_per_atom": 0, "magnetic_order": "none"}, "notes_on_the_results": {"notes": ["The bands are r²SCAN's, corrected by a fit to HSE06's own levels at 40 k-points. Near the edges the fit misses a point that is left out of it by about 2 meV, on average.", "The bands have a gap of 0.21 eV, against a gap of 0.09 eV in r²SCAN with spin–orbit coupling.", "The sums count the calculated bands' states within 1.2 eV of the band edges, with BoltzTraP2's limit on the Fermi function's argument (fd._FD_XMAX) set to 60. For the second set, our script finds the mean squared velocity at each energy in bins of 0.005 meV, on up to eight randomly shifted k-meshes.", "BoltzTraP2 interpolated the bands from 272 k-points that symmetry leaves distinct, and misses further points near the edges by about 1 meV. The crystal's lattice planes lie up to 15.6 Å apart, so each k-point near a band edge was put on a line of 12 across the zone, at right angles to those planes. As a check, the sums were repeated with lines of half as many, and with a Fourier series that is smoother from one line to the next, and on a coarser mesh of the interpolated bands, each time with other random shifts. That changes the given tables of Seebeck coefficients and conductivities by 4% or less, with a coefficient's size taken as at least 86 μV/K and at most 500.", "The undoped crystal's own electrons and holes change the coefficient by 10 μV/K or more up to 10¹⁸ per cm³ at 300 K, up to 10¹⁹ at 600 K and up to 10²⁰ at 900 K, and the second set's often at heavier doping and lower temperature too. Those values, of which some even have their sign reversed, hang on the gap, and on giving electrons and holes the same relaxation time.", "The undoped values hang on the gap, and the coefficient above all on the assumption that electrons and holes have the same relaxation time. At 300, 600 and 900 K the two sets disagree even in its sign, so the bands alone don't settle it.", "A null Seebeck coefficient at one doping is where the Fermi level would lie over 0.5 eV beyond the gap, which wasn't calculated.", "The remaining notes are on the crystal's structure and ground state.", "In r²SCAN+rVV10, a gap as narrow as this crystal's is often half the real one, or less."]}, "run_times": {"this_property": ["r²SCAN single point, 2 runs (8 atoms): 5 s (72 k-points) and 11 s (300 k-points) on 4 vCPUs.", "r²SCAN single point with band energies, 3 runs (8 atoms, 128 k-points): from 6 s (bands at 13 k-points) to 20 s (bands at 78 k-points) on 4 vCPUs (AMD EPYC), summing to 37 s.", "r²SCAN+SOC single point with band energies, 4 runs (8 atoms, 128 k-points): from 12 s (bands at 10 k-points) to 34 s (bands at 94 k-points) on 16 vCPUs (AMD EPYC), summing to 93 s.", "Gaussian-process model of a hybrid's correction to the bands, 3 runs: 1 to 2 s each on 4 vCPUs (AMD EPYC), summing to 5 s.", "HSE06+SOC single point with band energies, 3 runs (8 atoms, 50 k-points, light settings): from 3.8 min to 4.2 min (both of those: bands at 9 k-points) on 16 vCPUs (AMD EPYC), summing to 12 min.", "r²SCAN+SOC single point with band energies (8 atoms, 128 k-points, bands at 109 k-points): 92 s on 16 vCPUs (Intel Xeon).", "BoltzTraP2, band interpolation and Boltzmann transport, 4 runs (8 atoms, 12 bands): from 33 s (209 irreducible k-points) to 80 s (272 irreducible k-points) on 4 vCPUs (AMD EPYC), summing to 3.0 min.", "Together these used 4.3 vCPU-hours."]}}